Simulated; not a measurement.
{"formula": "RbBH4", "space_group": "F-43m", "property": "the elastic constants, and the bulk, shear and Young's moduli, in a hybrid", "method": {"name": "small strains in a hybrid, starting from the crystal as relaxed in HSEsol", "program": "dft", "run_in": "HSEsol", "as_run": ["The DFT code strained the relaxed crystal in HSEsol. Its stresses are corrected for a coarse k-mesh by runs of r²SCAN."], "in_general": "The crystal is strained slightly along each independent direction, in the hybrid that relaxed it and its own magnetic order. Each cell's atoms are relaxed on a coarse k-mesh, and r²SCAN's change of stress on a fine one corrects for that, except in a magnetic or correlated insulator, or where a strain nearly closes r²SCAN's gap. The moduli are Hill's means at 0 K. The DFT code relaxes the crystal and each strained cell's atoms, and gives the stresses. Our own scripts combine them and fit the constants.", "caveats": ["At room temperature it is cubic, with its BH₄ ions oriented at random. This is an ordered cubic model, in which they all have the same orientation."]}, "notes": ["The DFT code strained the relaxed crystal in HSEsol. Its stresses are corrected for a coarse k-mesh by runs of r²SCAN."], "structure": {"cell": {"a": 6.871}, "sites": [["Rb", "4a", 0, 0, 0], ["B", "4b", 0.5, 0.5, 0.5], ["H", "16e", 0.3969, 0.3969, 0.3969]], "relaxed_in": "HSEsol", "starting_structure": "a calculated one from the Materials Project"}, "values": {"bulk_modulus_in_GPa": 14, "shear_modulus_in_GPa": 8, "Young's_modulus_in_GPa": 21}, "notes_on_the_results": {"notes": ["Elastic constants in GPa (atoms relaxed under strains of about 1%): C₁₁ = 33.2, C₁₂ = 4.3, C₄₄ = 5.9.", "A polycrystal, by Hill's mean: bulk modulus 13.9 GPa, shear modulus 8.5 GPa, Young's modulus 21.2 GPa, Poisson's ratio 0.25.", "Held at HSEsol's lattice and not its own, and with its atoms relaxed, r²SCAN gives a bulk modulus of 16.5 GPa and a shear modulus of 9.3 GPa."]}, "run_times": {"this_calculation": ["r²SCAN relaxation in a fixed cell for the elastic constants, 3 runs (6 atoms, 6×6×6 k-mesh, 3 steps): 7 to 10 s each on 4 vCPUs (Intel Xeon), summing to 26 s.", "HSEsol relaxation in a fixed cell for the elastic constants, 2 runs (6 atoms, 4×4×4 k-mesh): 15 s (4 steps) and 20 s (3 steps) on 16 vCPUs.", "r²SCAN single point for the elastic constants, 4 runs (6 atoms): from 5 s (4×4×4 k-mesh) to 8 s (6×6×6 k-mesh) on 4 vCPUs (Intel Xeon), summing to 26 s.", "Together these used 13 vCPU-minutes."]}}